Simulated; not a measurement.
{"formula": "Cs3CaIn2Br9", "space_group": "P-3m1", "property": "electric field gradients and quadrupole couplings", "method": {"name": "r²SCAN+rVV10", "program": "dft", "known_error": "These runs use's own PAW data, which differ from the ground state's."}, "notes": ["The gradients are for atoms at rest. Vzz is the tensor's principal value of largest size. A coupling is the size of eQVzz/h, for the isotope's tabulated quadrupole moment Q (Stone, IAEA, INDC(NDS)-0833, 2021). A site's number counts its element's sites in the structure's order.", "Spin–orbit coupling is left out, which can move the gradients at and beside In. In our tests it moved some heavy elements' by next to nothing, and Bi's in Bi₂Se₃ by over half."], "caution": "Some of these results are doubtful; see the notes after them.", "structure": {"cell": {"a": 7.999, "c": 9.778}, "sites": [["Cs", "1a", 0, 0, 0], ["Cs", "2d", "1/3", "2/3", 0.3359], ["Ca", "1b", 0, 0, 0.5], ["In", "2d", "1/3", "2/3", 0.8402], ["Br", "3e", 0.5, 0, 0], ["Br", "6i", 0.1684, 0.8316, 0.6655]], "relaxed_in": "r²SCAN+rVV10", "starting_structure": "a calculated one from the Alexandria database"}, "values": {"sites": {"Cs1": {"Vzz_1e21_V_per_m2": -0.08, "asymmetry": 0.0, "isotope": "133Cs", "quadrupole_coupling_size_MHz": 0.0065, "highest_NQR_line_MHz": 0.0014}, "Cs2": {"Vzz_1e21_V_per_m2": -0.02}, "Ca": {"Vzz_1e21_V_per_m2": 0.12, "asymmetry": 0.0, "isotope": "43Ca", "quadrupole_coupling_size_MHz": 0.116, "highest_NQR_line_MHz": 0.025}, "In": {"Vzz_1e21_V_per_m2": 0.64, "asymmetry": 0.0, "isotope": "115In", "quadrupole_coupling_size_MHz": 12.0, "highest_NQR_line_MHz": 2.0}, "Br1": {"Vzz_1e21_V_per_m2": 31.5, "asymmetry": 0.01, "Vzz_axis": "towards a neighbouring In", "isotope": "79Br", "quadrupole_coupling_size_MHz": 235, "highest_NQR_line_MHz": 118}, "Br2": {"Vzz_1e21_V_per_m2": 16.4, "asymmetry": 0.01, "Vzz_axis": "along its bonds to Ca and In", "isotope": "79Br", "quadrupole_coupling_size_MHz": 123, "highest_NQR_line_MHz": 61.3}}}, "ground_state": {"method": "r²SCAN+rVV10", "program": "dft", "energy_above_hull_meV_per_atom": 45, "magnetic_order": "none"}, "notes_on_the_results": {"notes": ["By Löwdin's projections in the DFT code, Br1's p orbital along the axis of Vzz holds 1.58 electrons, and the two across it 1.88 each on average; Br2's p orbital along the axis of Vzz holds 1.70 electrons, and the two across it 1.87 each on average. These counts move charge from anions to cations, so they compare only between sites with like neighbours, and to about 0.03 electron. In our tests such counts followed large changes of a gradient, but not always those of about 10%.", "At Cs1, Cs2, Ca and In, a coarser mesh of k-points may change the gradient by up to a quarter, or by 0.04 × 10²¹ V/m² where it is small.", "At Cs2 the asymmetry comes out as 0.00, and 133Cs's coupling and highest NQR line as 0.0015 and 0.0003 MHz. Only Vzz is given as a value, and it shows only that the gradient is near zero, since in a metal so small a one may be mostly the k-mesh's noise.", "The remaining notes are on the crystal's structure and ground state.", "The ground state's bands, in r²SCAN+rVV10, touch or overlap only slightly, and that functional can close a real gap."]}, "run_times": {"this_property": ["r²SCAN+rVV10 single point with electric field gradients (15 atoms, 448 k-points): 58 s on 4 vCPUs (Intel Xeon).", "r²SCAN+rVV10 single point with electric field gradients on a coarser k-mesh as a check (15 atoms, 240 k-points): 40 s on 4 vCPUs (Intel Xeon).", "r²SCAN+rVV10 single point (15 atoms, 100 k-points): 13 s on 16 vCPUs (Intel Xeon).", "Together these used 10 vCPU-minutes."]}}